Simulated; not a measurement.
{"formula": "Ti3Rh3Ga2", "space_group": "R3m", "property": "Bader charges", "method": {"name": "r²SCAN, with Bader's analysis of the density", "program": "our DFT code", "known_error": "In our tests on over 100 crystals, our DFT code's and VASP's mean charges of an element differed by 0.01 e in the median, and by about 0.3 e at most, in perchlorates, where our DFT code's match a calculation with all the electrons."}, "notes": ["Sites are numbered by element in the order of the structure's list, and are given only where an element's atoms differ by 0.05 e or more.", "A Bader charge is not an oxidation state: in a salt it's usually smaller, and in an alloy it also counts how the atoms share the space.", "Our own script averages the atoms' charges, and gives any maximum of the density on a bond between two like atoms of a non-metal or metalloid to those atoms.", "Electrons between the atoms, as in an electride, count as an atom's unless the density has a maximum there.", "The remaining notes are on the crystal's structure and ground state.", "r²SCAN can give a metal moments that are too large, or that the real one lacks, and can choose the wrong order."], "caution": "The crystal's structure or ground state is in some doubt; see the notes after the results.", "structure": {"cell": {"a": 4.332, "c": 21.368}, "sites": [["Ti", "3a", 0, 0, 0], ["Ti", "3a", 0, 0, 0.1264], ["Ti", "3a", 0, 0, 0.5046], ["Rh", "3a", 0, 0, 0.3762], ["Rh", "3a", 0, 0, 0.6276], ["Rh", "3a", 0, 0, 0.8777], ["Ga", "3a", 0, 0, 0.254], ["Ga", "3a", 0, 0, 0.7499]], "relaxed_in": "r²SCAN", "starting_structure": "a calculated one from the Alexandria database"}, "values": {"mean_charges_e": {"Ti": 1.19, "Rh": -1.21, "Ga": 0.02}, "charges_of_unlike_sites_e": {"Ti1": 1.42, "Ti2": 0.93, "Ti3": 1.22, "Rh1": -1.34, "Rh2": -0.95, "Rh3": -1.32, "Ga1": 0.18, "Ga2": -0.13}, "mean_basin_volumes_Å3": {"Ti": 10.4, "Rh": 19.0, "Ga": 13.7}}, "ground_state": {"method": "r²SCAN", "program": "our DFT code", "energy_above_hull_meV_per_atom": 15, "magnetic_order": "ferromagnetic", "kind_of_order_is_decided_in_this_method": false}, "notes_on_the_results": {"notes": ["The remaining notes are on the crystal's structure and ground state.", "The magnetic order is undecided, since the lowest states are too close to rank with confidence."]}, "run_times": {"this_property": ["Our DFT code, r²SCAN single point with Bader charges (8 atoms, 1,024 k-points, spin-polarised): 46 s on 16 vCPUs (AMD EPYC)."]}}